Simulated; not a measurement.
{"material": "amorphous B₂Ti₂O₇ on GaN", "family": "amorphous insulators on GaN and silicon carbide", "design": {"channel": "GaN", "host": "B", "guest": "Ti", "share": 0.5, "nitrogen": 0}, "what": "one periodic stack of amorphous B₂Ti₂O₇ and GaN(0001), with two interfaces", "formula": "Ga120Ti22B22H18N120O86", "method": "Quenched from the melt with the learned potential PET-MAD, and partly relaxed in r²SCAN with the channel's inner planes held. The barriers use this stack's line-up, HSE06 edges for the channel, and dielectric-dependent PBE0 edges for the vibrating glass. The channel is two mirrored halves, whose backs are capped with hydrogen and face each other across a gap.", "check_against_measurements": {"summary": "Barriers for holes were compared with 18 photoemission values from three groups, mostly of simple oxides on GaN. A change of insulator within one group's values was 0.63 eV off, against 1.03 eV for predicting no change, but among the metal oxides alone it was hardly better than predicting no change. Barriers for electrons failed the same check (1.6 eV off, no better than no change), and oxynitrides, the interface's own dipole and the other properties are unchecked.", "properties": {"barrier for holes": {"bar": "missed, with an error in a change of 0.63 eV, where 0.5 was allowed and predicting no change gives 1.03", "least_change_taken_as_resolved": "0.65 eV"}}, "failed": {"barrier for electrons": "an error in a change of 1.63 eV, against a bar of 0.50 and 1.60 for predicting no change"}}, "known_limit": "Against 12 measured cases on GaN and SiC, ten of this method's conduction edges were within about 0.8 eV, as often high as low. MgO's was about 3 eV too low, and that of an oxide of Al and Ti 1.5 eV too high. So a change in the barrier for electrons between insulators was no better than predicting none.", "caveats": ["By our own rule, a cell is partly crystallised if its cations' strongest Bragg peak is over half a perfect crystal's. Glassy ones have 0.15 to 0.4 of it, and some lie between.", "The hybrid's gaps of these glasses can miss those of real films by about 2 eV either way. Silica's is 9.9 eV against a measured 8.9 (Afanas'ev and Stesmans, 2000), and MgO's barriers on GaN are 2.3 eV for holes and 0.1 for electrons, against a measured 1.2 and 2.8 (Supardan and colleagues, 2019)."], "against_photoemission": "This very pair wasn't compared. In the check's TiO₂ on GaN, the insulator's conduction edge over the channel's valence edge is 0.53 eV above one group's measured value, and the barrier for holes is 0.34 eV above one group's measured value. This design may miss by another amount.", "quench_ps": 13.8, "partly_crystallised": false, "strongest_bragg_peak_of_the_cations": 0.184, "barriers_ev": {"electrons": 1.763, "holes": 1.255}, "r2scan_gap_at_one_k_point_ev": 2.417, "largest_force_left_ev_angstrom": 0.109, "structure_from_learned_potential": {"lattice_angstrom": [[9.567, 5.524, 0.0], [-9.567, 5.524, 0.0], [0.0, 0.0, 47.138]], "sites_fractional": [["Ga", 0.9984, 0.4986, 0.5928], ["Ga", 0.165, 0.8361, 0.5938], ["Ga", 0.9963, 0.9998, 0.5931], ["Ga", 0.1642, 0.3299, 0.5949], ["Ga", 0.3354, 0.6655, 0.5946], ["Ga", 0.3311, 0.1725, 0.5954], ["Ga", 0.4951, 0.5036, 0.5941], ["Ga", 0.667, 0.8401, 0.5959], ["Ga", 0.495, 0.9994, 0.596], ["Ga", 0.6662, 0.338, 0.5943], ["Ga", 0.8344, 0.6703, 0.595], ["Ga", 0.8289, 0.1632, 0.5963], ["N", 0.1681, 0.6684, 0.5823], ["N", 0.3315, 0.0054, 0.582], ["N", 0.1644, 0.1645, 0.5807], ["N", 0.3281, 0.4969, 0.5803], ["N", 0.4984, 0.8357, 0.5815], ["N", 0.499, 0.3373, 0.5817], ["N", 0.6657, 0.6703, 0.5829], ["N", 0.8317, 0.0014, 0.5804], ["N", 0.6626, 0.1686, 0.5827], ["N", 0.8318, 0.5028, 0.5807], ["N", 0.9984, 0.8333, 0.5804], ["N", 0.9968, 0.3294, 0.582], ["Ga", 0.1674, 0.6671, 0.5402], ["Ga", 0.3336, 0.0013, 0.5404], ["Ga", 0.1666, 0.1663, 0.5398], ["Ga", 0.3323, 0.4993, 0.5396], ["Ga", 0.5002, 0.8339, 0.5403], ["Ga", 0.4997, 0.3337, 0.5401], ["Ga", 0.6669, 0.6678, 0.5406], ["Ga", 0.8329, 0.0002, 0.5398], ["Ga", 0.6663, 0.1666, 0.5407], ["Ga", 0.8328, 0.5006, 0.5397], ["Ga", 0.9996, 0.8332, 0.5396], ["Ga", 0.9994, 0.3316, 0.5404], ["N", 0.0, 0.5, 0.5265], ["N", 0.1667, 0.8333, 0.5265], ["N", 0.0, 0.0, 0.5265], ["N", 0.1667, 0.3333, 0.5265], ["N", 0.3333, 0.6667, 0.5265], ["N", 0.3333, 0.1667, 0.5265], ["N", 0.5, 0.5, 0.5265], ["N", 0.6667, 0.8333, 0.5265], ["N", 0.5, 0.0, 0.5265], ["N", 0.6667, 0.3333, 0.5265], ["N", 0.8333, 0.6667, 0.5265], ["N", 0.8333, 0.1667, 0.5265], ["Ga", 0.0, 0.5, 0.485], ["Ga", 0.1667, 0.8333, 0.485], ["Ga", 0.0, 0.0, 0.485], ["Ga", 0.1667, 0.3333, 0.485], ["Ga", 0.3333, 0.6667, 0.485], ["Ga", 0.3333, 0.1667, 0.485], ["Ga", 0.5, 0.5, 0.485], ["Ga", 0.6667, 0.8333, 0.485], ["Ga", 0.5, 0.0, 0.485], ["Ga", 0.6667, 0.3333, 0.485], ["Ga", 0.8333, 0.6667, 0.485], ["Ga", 0.8333, 0.1667, 0.485], ["N", 0.1667, 0.6667, 0.4714], ["N", 0.3333, 1.0, 0.4714], ["N", 0.1667, 0.1667, 0.4714], ["N", 0.3333, 0.5, 0.4714], ["N", 0.5, 0.8333, 0.4714], ["N", 0.5, 0.3333, 0.4714], ["N", 0.6667, 0.6667, 0.4714], ["N", 0.8333, 1.0, 0.4714], ["N", 0.6667, 0.1667, 0.4714], ["N", 0.8333, 0.5, 0.4714], ["N", 0.0, 0.8333, 0.4714], ["N", 1.0, 0.3333, 0.4714], ["Ga", 0.1667, 0.6667, 0.4299], ["Ga", 0.3333, 1.0, 0.4299], ["Ga", 0.1667, 0.1667, 0.4299], ["Ga", 0.3333, 0.5, 0.4299], ["Ga", 0.5, 0.8333, 0.4299], ["Ga", 0.5, 0.3333, 0.4299], ["Ga", 0.6667, 0.6667, 0.4299], ["Ga", 0.8333, 1.0, 0.4299], ["Ga", 0.6667, 0.1667, 0.4299], ["Ga", 0.8333, 0.5, 0.4299], ["Ga", 0.0, 0.8333, 0.4299], ["Ga", 1.0, 0.3333, 0.4299], ["N", 0.0, 0.5, 0.4164], ["N", 0.1667, 0.8333, 0.4164], ["N", 0.0, 0.0, 0.4164], ["N", 0.1667, 0.3333, 0.4164], ["N", 0.3333, 0.6667, 0.4164], ["N", 0.3333, 0.1667, 0.4164], ["N", 0.5, 0.5, 0.4164], ["N", 0.6667, 0.8333, 0.4164], ["N", 0.5, 0.0, 0.4164], ["N", 0.6667, 0.3333, 0.4164], ["N", 0.8333, 0.6667, 0.4164], ["N", 0.8333, 0.1667, 0.4164], ["Ga", 0.0, 0.5, 0.3748], ["Ga", 0.1667, 0.8333, 0.3748], ["Ga", 0.0, 0.0, 0.3748], ["Ga", 0.1667, 0.3333, 0.3748], ["Ga", 0.3333, 0.6667, 0.3748], ["Ga", 0.3333, 0.1667, 0.3748], ["Ga", 0.5, 0.5, 0.3748], ["Ga", 0.6667, 0.8333, 0.3748], ["Ga", 0.5, 0.0, 0.3748], ["Ga", 0.6667, 0.3333, 0.3748], ["Ga", 0.8333, 0.6667, 0.3748], ["Ga", 0.8333, 0.1667, 0.3748], ["N", 0.1667, 0.6667, 0.3613], ["N", 0.3333, 1.0, 0.3613], ["N", 0.1667, 0.1667, 0.3613], ["N", 0.3333, 0.5, 0.3613], ["N", 0.5, 0.8333, 0.3613], ["N", 0.5, 0.3333, 0.3613], ["N", 0.6667, 0.6667, 0.3613], ["N", 0.8333, 1.0, 0.3613], ["N", 0.6667, 0.1667, 0.3613], ["N", 0.8333, 0.5, 0.3613], ["N", 0.0, 0.8333, 0.3613], ["N", 1.0, 0.3333, 0.3613], ["H", 0.3333, 1.0, 0.3396], ["H", 0.1667, 0.1667, 0.3396], ["H", 0.3333, 0.5, 0.3396], ["H", 0.5, 0.8333, 0.3396], ["H", 0.6667, 0.6667, 0.3396], ["H", 0.6667, 0.1667, 0.3396], ["H", 0.8333, 0.5, 0.3396], ["H", 0.0, 0.8333, 0.3396], ["H", 1.0, 0.3333, 0.3396], ["Ga", 0.9995, 0.5055, 0.0009], ["Ga", 0.1642, 0.8367, 0.0027], ["Ga", 0.9948, 0.9974, 0.0069], ["Ga", 0.162, 0.3355, 0.9977], ["Ga", 0.3291, 0.6672, 0.9988], ["Ga", 0.3281, 0.1619, 0.0017], ["Ga", 0.4931, 0.4937, 0.9985], ["Ga", 0.6569, 0.8214, 0.0009], ["Ga", 0.4983, 0.9974, 0.9996], ["Ga", 0.6625, 0.3301, 0.9989], ["Ga", 0.8283, 0.6642, 0.0004], ["Ga", 0.8309, 0.1658, 0.9969], ["N", 0.1652, 0.6704, 0.0148], ["N", 0.3337, 0.0003, 0.0147], ["N", 0.1611, 0.168, 0.0137], ["N", 0.3287, 0.4995, 0.0125], ["N", 0.4944, 0.8306, 0.014], ["N", 0.4953, 0.3284, 0.0136], ["N", 0.66, 0.6571, 0.0139], ["N", 0.8258, 0.996, 0.0127], ["N", 0.6665, 0.1646, 0.0126], ["N", 0.8295, 0.4978, 0.0134], ["N", 0.9931, 0.8308, 0.0155], ["N", 0.9963, 0.3344, 0.012], ["Ga", 0.1672, 0.6669, 0.0555], ["Ga", 0.3344, 0.0003, 0.0556], ["Ga", 0.1676, 0.1689, 0.0557], ["Ga", 0.3331, 0.5004, 0.0542], ["Ga", 0.4982, 0.8328, 0.055], ["Ga", 0.5004, 0.3335, 0.0548], ["Ga", 0.6655, 0.6647, 0.055], ["Ga", 0.8304, 0.9999, 0.0553], ["Ga", 0.6668, 0.1666, 0.0542], ["Ga", 0.8327, 0.4993, 0.0548], ["Ga", 0.999, 0.8316, 0.0566], ["Ga", 0.9997, 0.3333, 0.0541], ["N", 0.0, 0.5, 0.0687], ["N", 0.1667, 0.8333, 0.0687], ["N", 0.0, 0.0, 0.0687], ["N", 0.1667, 0.3333, 0.0687], ["N", 0.3333, 0.6667, 0.0687], ["N", 0.3333, 0.1667, 0.0687], ["N", 0.5, 0.5, 0.0687], ["N", 0.6667, 0.8333, 0.0687], ["N", 0.5, 0.0, 0.0687], ["N", 0.6667, 0.3333, 0.0687], ["N", 0.8333, 0.6667, 0.0687], ["N", 0.8333, 0.1667, 0.0687], ["Ga", 0.0, 0.5, 0.1102], ["Ga", 0.1667, 0.8333, 0.1102], ["Ga", 0.0, 0.0, 0.1102], ["Ga", 0.1667, 0.3333, 0.1102], ["Ga", 0.3333, 0.6667, 0.1102], ["Ga", 0.3333, 0.1667, 0.1102], ["Ga", 0.5, 0.5, 0.1102], ["Ga", 0.6667, 0.8333, 0.1102], ["Ga", 0.5, 0.0, 0.1102], ["Ga", 0.6667, 0.3333, 0.1102], ["Ga", 0.8333, 0.6667, 0.1102], ["Ga", 0.8333, 0.1667, 0.1102], ["N", 0.1667, 0.6667, 0.1238], ["N", 0.3333, 1.0, 0.1238], ["N", 0.1667, 0.1667, 0.1238], ["N", 0.3333, 0.5, 0.1238], ["N", 0.5, 0.8333, 0.1238], ["N", 0.5, 0.3333, 0.1238], ["N", 0.6667, 0.6667, 0.1238], ["N", 0.8333, 1.0, 0.1238], ["N", 0.6667, 0.1667, 0.1238], ["N", 0.8333, 0.5, 0.1238], ["N", 0.0, 0.8333, 0.1238], ["N", 1.0, 0.3333, 0.1238], ["Ga", 0.1667, 0.6667, 0.1653], ["Ga", 0.3333, 1.0, 0.1653], ["Ga", 0.1667, 0.1667, 0.1653], ["Ga", 0.3333, 0.5, 0.1653], ["Ga", 0.5, 0.8333, 0.1653], ["Ga", 0.5, 0.3333, 0.1653], ["Ga", 0.6667, 0.6667, 0.1653], ["Ga", 0.8333, 1.0, 0.1653], ["Ga", 0.6667, 0.1667, 0.1653], ["Ga", 0.8333, 0.5, 0.1653], ["Ga", 0.0, 0.8333, 0.1653], ["Ga", 1.0, 0.3333, 0.1653], ["N", 0.0, 0.5, 0.1789], ["N", 0.1667, 0.8333, 0.1789], ["N", 0.0, 0.0, 0.1789], ["N", 0.1667, 0.3333, 0.1789], ["N", 0.3333, 0.6667, 0.1789], ["N", 0.3333, 0.1667, 0.1789], ["N", 0.5, 0.5, 0.1789], ["N", 0.6667, 0.8333, 0.1789], ["N", 0.5, 0.0, 0.1789], ["N", 0.6667, 0.3333, 0.1789], ["N", 0.8333, 0.6667, 0.1789], ["N", 0.8333, 0.1667, 0.1789], ["Ga", 0.0, 0.5, 0.2204], ["Ga", 0.1667, 0.8333, 0.2204], ["Ga", 0.0, 0.0, 0.2204], ["Ga", 0.1667, 0.3333, 0.2204], ["Ga", 0.3333, 0.6667, 0.2204], ["Ga", 0.3333, 0.1667, 0.2204], ["Ga", 0.5, 0.5, 0.2204], ["Ga", 0.6667, 0.8333, 0.2204], ["Ga", 0.5, 0.0, 0.2204], ["Ga", 0.6667, 0.3333, 0.2204], ["Ga", 0.8333, 0.6667, 0.2204], ["Ga", 0.8333, 0.1667, 0.2204], ["N", 0.1667, 0.6667, 0.234], ["N", 0.3333, 1.0, 0.234], ["N", 0.1667, 0.1667, 0.234], ["N", 0.3333, 0.5, 0.234], ["N", 0.5, 0.8333, 0.234], ["N", 0.5, 0.3333, 0.234], ["N", 0.6667, 0.6667, 0.234], ["N", 0.8333, 1.0, 0.234], ["N", 0.6667, 0.1667, 0.234], ["N", 0.8333, 0.5, 0.234], ["N", 0.0, 0.8333, 0.234], ["N", 1.0, 0.3333, 0.234], ["H", 0.3333, 1.0, 0.2556], ["H", 0.1667, 0.1667, 0.2556], ["H", 0.3333, 0.5, 0.2556], ["H", 0.5, 0.8333, 0.2556], ["H", 0.6667, 0.6667, 0.2556], ["H", 0.6667, 0.1667, 0.2556], ["H", 0.8333, 0.5, 0.2556], ["H", 0.0, 0.8333, 0.2556], ["H", 1.0, 0.3333, 0.2556], ["O", 0.6915, 0.1254, 0.7154], ["O", 0.9604, 0.7378, 0.8991], ["O", 0.1187, 0.9688, 0.6808], ["O", 0.1416, 0.8719, 0.9655], ["B", 0.8543, 0.0872, 0.9378], ["O", 0.3393, 0.2248, 0.6346], ["O", 0.1521, 0.7048, 0.9252], ["O", 0.8333, 0.501, 0.9191], ["O", 0.1417, 0.8062, 0.7279], ["O", 0.6959, 0.451, 0.7835], ["O", 0.5544, 0.7484, 0.8242], ["Ti", 0.6916, 0.7086, 0.8355], ["Ti", 0.8159, 0.8692, 0.7716], ["O", 0.0762, 0.0876, 0.844], ["B", 0.4076, 0.577, 0.647], ["O", 0.6324, 0.5208, 0.6806], ["B", 0.4963, 0.9558, 0.9353], ["Ti", 0.5273, 0.3792, 0.6563], ["O", 0.4951, 0.2726, 0.6878], ["B", 0.1669, 0.6428, 0.9497], ["O", 0.2011, 0.9286, 0.8682], ["B", 0.2291, 0.2413, 0.6468], ["O", 0.419, 0.4222, 0.7262], ["O", 0.3748, 0.2227, 0.858], ["B", 0.8881, 0.803, 0.8885], ["O", 0.8603, 0.6756, 0.6347], ["O", 0.4795, 0.9949, 0.9615], ["O", 0.8092, 0.0052, 0.7307], ["O", 0.6969, 0.9366, 0.7841], ["O", 0.0139, 0.7033, 0.7811], ["O", 0.4793, 0.2973, 0.8053], ["O", 0.1618, 0.3163, 0.9588], ["O", 0.1425, 0.8409, 0.6328], ["O", 0.7746, 0.1333, 0.8122], ["O", 0.1915, 0.9858, 0.9222], ["O", 0.7825, 0.9278, 0.8442], ["O", 0.6714, 0.8678, 0.6342], ["B", 0.1496, 0.3562, 0.931], ["Ti", 0.3434, 0.3007, 0.9384], ["O", 0.42, 0.9667, 0.9132], ["O", 0.0598, 0.3988, 0.9217], ["Ti", 0.9697, 0.8583, 0.6566], ["O", 0.3156, 0.9089, 0.7721], ["O", 0.8454, 0.6007, 0.8371], ["B", 0.5607, 0.3444, 0.7821], ["O", 0.2669, 0.9981, 0.8116], ["O", 0.8988, 0.1318, 0.9107], ["O", 0.4556, 0.981, 0.6338], ["O", 0.6681, 0.3826, 0.6339], ["Ti", 0.6127, 0.931, 0.8232], ["Ti", 0.6491, 0.333, 0.923], ["O", 0.2848, 0.6589, 0.9607], ["O", 0.5856, 0.9086, 0.928], ["O", 0.2353, 0.125, 0.719], ["O", 0.8495, 0.6835, 0.9618], ["Ti", 0.3241, 0.2615, 0.7448], ["Ti", 0.1354, 0.8585, 0.7637], ["B", 0.8571, 0.4626, 0.7116], ["B", 0.2055, 0.9934, 0.9504], ["B", 0.0573, 0.0982, 0.7738], ["B", 0.4076, 0.6524, 0.6975], ["Ti", 0.8597, 0.5149, 0.6515], ["O", 0.4607, 0.268, 0.9188], ["O", 0.2895, 0.642, 0.7093], ["O", 0.4538, 0.4386, 0.9614], ["B", 0.1677, 0.7874, 0.6561], ["O", 0.7519, 0.7566, 0.7403], ["O", 0.8558, 0.1747, 0.9585], ["O", 0.7898, 0.1224, 0.6338], ["B", 0.6401, 0.0505, 0.691], ["O", 0.2924, 0.8351, 0.6697], ["O", 0.5099, 0.0176, 0.6829], ["O", 0.5682, 0.5267, 0.8383], ["O", 0.7681, 0.7101, 0.8745], ["O", 0.9625, 0.4727, 0.6309], ["B", 0.1885, 0.1005, 0.6912], ["B", 0.6593, 0.8695, 0.9457], ["B", 0.7653, 0.1008, 0.7358], ["O", 0.9347, 0.0823, 0.7842], ["O", 0.9079, 0.2188, 0.8624], ["Ti", 0.7267, 0.8398, 0.7088], ["O", 0.6631, 0.3321, 0.9607], ["Ti", 0.8273, 0.5509, 0.8763], ["O", 0.8319, 0.824, 0.6817], ["O", 0.5613, 0.939, 0.8629], ["O", 0.2753, 0.1268, 0.963], ["O", 0.3982, 0.5657, 0.6756], ["Ti", 0.8648, 0.56, 0.8006], ["O", 0.5966, 0.7659, 0.9648], ["O", 0.9935, 0.5216, 0.7206], ["O", 0.0536, 0.6833, 0.6712], ["O", 0.3119, 0.7655, 0.876], ["O", 0.7868, 0.7489, 0.7997], ["O", 0.4988, 0.2853, 0.7556], ["Ti", 0.9542, 0.6597, 0.937], ["O", 0.9388, 0.9388, 0.8915], ["Ti", 0.8305, 0.299, 0.835], ["O", 0.8035, 0.947, 0.9449], ["Ti", 0.9023, 0.3019, 0.8985], ["O", 0.0357, 0.9647, 0.7665], ["B", 0.7267, 0.9956, 0.6465], ["O", 0.7206, 0.2296, 0.9094], ["O", 0.1794, 0.2177, 0.7703], ["Ti", 0.2282, 0.0646, 0.8445], ["Ti", 0.2416, 0.8725, 0.9011], ["O", 0.2077, 0.2133, 0.6752], ["O", 0.9195, 0.4344, 0.8086], ["O", 0.9036, 0.4339, 0.8698], ["O", 0.5363, 0.7505, 0.7069], ["B", 0.4379, 0.8525, 0.8708], ["B", 0.3548, 0.9563, 0.7994], ["O", 0.1664, 0.3007, 0.633], ["Ti", 0.5397, 0.3479, 0.8435], ["O", 0.3539, 0.6437, 0.6324], ["B", 0.4238, 0.947, 0.6608], ["O", 0.2409, 0.3434, 0.9132], ["O", 0.4741, 0.5078, 0.6342], ["O", 0.6628, 0.2768, 0.839], ["O", 0.4647, 0.9546, 0.8117], ["O", 0.7892, 0.1645, 0.7613], ["O", 0.9799, 0.9795, 0.6319], ["O", 0.8331, 0.4184, 0.6838], ["O", 0.6499, 0.4224, 0.8812], ["O", 0.7527, 0.4572, 0.7272], ["B", 0.801, 0.0922, 0.7851], ["O", 0.0337, 0.5714, 0.963], ["Ti", 0.145, 0.674, 0.7068], ["Ti", 0.5791, 0.4143, 0.7136], ["Ti", 0.9235, 0.0538, 0.8653], ["O", 0.714, 0.9972, 0.6769]]}, "structure_after_r2scan": {"lattice_angstrom": [[9.567, 5.524, 0.0], [-9.567, 5.524, 0.0], [0.0, 0.0, 47.138]], "sites_fractional": [["Ga", 0.0027, 0.4988, 0.5929], ["Ga", 0.169, 0.8367, 0.5937], ["Ga", 0.0004, 0.0007, 0.5934], ["Ga", 0.1679, 0.33, 0.5955], ["Ga", 0.3394, 0.6658, 0.595], ["Ga", 0.3352, 0.173, 0.5955], ["Ga", 0.4983, 0.5036, 0.5946], ["Ga", 0.6708, 0.84, 0.5961], ["Ga", 0.4987, 1.0, 0.5962], ["Ga", 0.6703, 0.3393, 0.5947], ["Ga", 0.8388, 0.6709, 0.5952], ["Ga", 0.832, 0.1627, 0.5966], ["N", 0.172, 0.669, 0.5823], ["N", 0.3355, 0.006, 0.582], ["N", 0.1683, 0.1654, 0.5808], ["N", 0.3314, 0.4972, 0.5806], ["N", 0.5022, 0.8364, 0.5817], ["N", 0.5032, 0.3384, 0.5819], ["N", 0.6694, 0.6701, 0.583], ["N", 0.8354, 0.0015, 0.5805], ["N", 0.6664, 0.1695, 0.583], ["N", 0.8361, 0.5033, 0.5808], ["N", 0.0023, 0.8342, 0.5805], ["N", 0.0001, 0.329, 0.5821], ["Ga", 0.168, 0.6672, 0.5403], ["Ga", 0.3342, 0.0016, 0.5404], ["Ga", 0.167, 0.1666, 0.5399], ["Ga", 0.3327, 0.4992, 0.5398], ["Ga", 0.5006, 0.8341, 0.5405], ["Ga", 0.5003, 0.334, 0.5403], ["Ga", 0.6673, 0.6677, 0.5408], ["Ga", 0.8333, 0.0002, 0.5399], ["Ga", 0.6667, 0.1669, 0.5409], ["Ga", 0.8332, 0.5006, 0.5398], ["Ga", 1.0, 0.8334, 0.5397], ["Ga", 0.9998, 0.3314, 0.5405], ["N", 0.0, 0.5, 0.5265], ["N", 0.1667, 0.8333, 0.5265], ["N", 0.0, 0.0, 0.5265], ["N", 0.1667, 0.3333, 0.5265], ["N", 0.3333, 0.6667, 0.5265], ["N", 0.3333, 0.1667, 0.5265], ["N", 0.5, 0.5, 0.5265], ["N", 0.6667, 0.8333, 0.5265], ["N", 0.5, 0.0, 0.5265], ["N", 0.6667, 0.3333, 0.5265], ["N", 0.8333, 0.6667, 0.5265], ["N", 0.8333, 0.1667, 0.5265], ["Ga", 0.0, 0.5, 0.485], ["Ga", 0.1667, 0.8333, 0.485], ["Ga", 0.0, 0.0, 0.485], ["Ga", 0.1667, 0.3333, 0.485], ["Ga", 0.3333, 0.6667, 0.485], ["Ga", 0.3333, 0.1667, 0.485], ["Ga", 0.5, 0.5, 0.485], ["Ga", 0.6667, 0.8333, 0.485], ["Ga", 0.5, 0.0, 0.485], ["Ga", 0.6667, 0.3333, 0.485], ["Ga", 0.8333, 0.6667, 0.485], ["Ga", 0.8333, 0.1667, 0.485], ["N", 0.1667, 0.6667, 0.4714], ["N", 0.3333, 1.0, 0.4714], ["N", 0.1667, 0.1667, 0.4714], ["N", 0.3333, 0.5, 0.4714], ["N", 0.5, 0.8333, 0.4714], ["N", 0.5, 0.3333, 0.4714], ["N", 0.6667, 0.6667, 0.4714], ["N", 0.8333, 1.0, 0.4714], ["N", 0.6667, 0.1667, 0.4714], ["N", 0.8333, 0.5, 0.4714], ["N", 0.0, 0.8333, 0.4714], ["N", 1.0, 0.3333, 0.4714], ["Ga", 0.1667, 0.6667, 0.4299], ["Ga", 0.3333, 1.0, 0.4299], ["Ga", 0.1667, 0.1667, 0.4299], ["Ga", 0.3333, 0.5, 0.4299], ["Ga", 0.5, 0.8333, 0.4299], ["Ga", 0.5, 0.3333, 0.4299], ["Ga", 0.6667, 0.6667, 0.4299], ["Ga", 0.8333, 1.0, 0.4299], ["Ga", 0.6667, 0.1667, 0.4299], ["Ga", 0.8333, 0.5, 0.4299], ["Ga", 0.0, 0.8333, 0.4299], ["Ga", 1.0, 0.3333, 0.4299], ["N", 0.0, 0.5, 0.4164], ["N", 0.1667, 0.8333, 0.4164], ["N", 0.0, 0.0, 0.4164], ["N", 0.1667, 0.3333, 0.4164], ["N", 0.3333, 0.6667, 0.4164], ["N", 0.3333, 0.1667, 0.4164], ["N", 0.5, 0.5, 0.4164], ["N", 0.6667, 0.8333, 0.4164], ["N", 0.5, 0.0, 0.4164], ["N", 0.6667, 0.3333, 0.4164], ["N", 0.8333, 0.6667, 0.4164], ["N", 0.8333, 0.1667, 0.4164], ["Ga", 0.0, 0.5, 0.3748], ["Ga", 0.1667, 0.8333, 0.3748], ["Ga", 0.0, 0.0, 0.3748], ["Ga", 0.1667, 0.3333, 0.3748], ["Ga", 0.3333, 0.6667, 0.3748], ["Ga", 0.3333, 0.1667, 0.3748], ["Ga", 0.5, 0.5, 0.3748], ["Ga", 0.6667, 0.8333, 0.3748], ["Ga", 0.5, 0.0, 0.3748], ["Ga", 0.6667, 0.3333, 0.3748], ["Ga", 0.8333, 0.6667, 0.3748], ["Ga", 0.8333, 0.1667, 0.3748], ["N", 0.1667, 0.6667, 0.3613], ["N", 0.3333, 1.0, 0.3613], ["N", 0.1667, 0.1667, 0.3613], ["N", 0.3333, 0.5, 0.3613], ["N", 0.5, 0.8333, 0.3613], ["N", 0.5, 0.3333, 0.3613], ["N", 0.6667, 0.6667, 0.3613], ["N", 0.8333, 1.0, 0.3613], ["N", 0.6667, 0.1667, 0.3613], ["N", 0.8333, 0.5, 0.3613], ["N", 0.0, 0.8333, 0.3613], ["N", 1.0, 0.3333, 0.3613], ["H", 0.3333, 1.0, 0.3396], ["H", 0.1667, 0.1667, 0.3396], ["H", 0.3333, 0.5, 0.3396], ["H", 0.5, 0.8333, 0.3396], ["H", 0.6667, 0.6667, 0.3396], ["H", 0.6667, 0.1667, 0.3396], ["H", 0.8333, 0.5, 0.3396], ["H", 0.0, 0.8333, 0.3396], ["H", 1.0, 0.3333, 0.3396], ["Ga", 0.0027, 0.5063, 0.0002], ["Ga", 0.1662, 0.8375, 0.0019], ["Ga", 0.9948, 0.9969, 0.0057], ["Ga", 0.1651, 0.3354, 0.9977], ["Ga", 0.3313, 0.6664, 0.9991], ["Ga", 0.3302, 0.1616, 0.0009], ["Ga", 0.4966, 0.4946, 0.9987], ["Ga", 0.659, 0.8215, 0.0016], ["Ga", 0.5016, 0.9972, 0.9998], ["Ga", 0.6656, 0.3301, 0.9987], ["Ga", 0.831, 0.6645, 0.9998], ["Ga", 0.8336, 0.1668, 0.9988], ["N", 0.1675, 0.6715, 0.0145], ["N", 0.336, 0.0003, 0.0143], ["N", 0.1631, 0.1667, 0.0132], ["N", 0.3318, 0.4993, 0.0126], ["N", 0.496, 0.8297, 0.0142], ["N", 0.4976, 0.3277, 0.0133], ["N", 0.6636, 0.6572, 0.014], ["N", 0.8272, 0.9956, 0.0136], ["N", 0.6679, 0.165, 0.0131], ["N", 0.8327, 0.4985, 0.013], ["N", 0.9955, 0.8314, 0.015], ["N", 0.0009, 0.3368, 0.0125], ["Ga", 0.1674, 0.6672, 0.0553], ["Ga", 0.3345, 0.0003, 0.0553], ["Ga", 0.1676, 0.1685, 0.0553], ["Ga", 0.3334, 0.5003, 0.0542], ["Ga", 0.4983, 0.8327, 0.0551], ["Ga", 0.5005, 0.3331, 0.0546], ["Ga", 0.6661, 0.6645, 0.0551], ["Ga", 0.8311, 0.9998, 0.0555], ["Ga", 0.6667, 0.1667, 0.0544], ["Ga", 0.8331, 0.4994, 0.0545], ["Ga", 0.9991, 0.8318, 0.0561], ["Ga", 0.0006, 0.3343, 0.0543], ["N", 0.0, 0.5, 0.0687], ["N", 0.1667, 0.8333, 0.0687], ["N", 0.0, 0.0, 0.0687], ["N", 0.1667, 0.3333, 0.0687], ["N", 0.3333, 0.6667, 0.0687], ["N", 0.3333, 0.1667, 0.0687], ["N", 0.5, 0.5, 0.0687], ["N", 0.6667, 0.8333, 0.0687], ["N", 0.5, 0.0, 0.0687], ["N", 0.6667, 0.3333, 0.0687], ["N", 0.8333, 0.6667, 0.0687], ["N", 0.8333, 0.1667, 0.0687], ["Ga", 0.0, 0.5, 0.1102], ["Ga", 0.1667, 0.8333, 0.1102], ["Ga", 0.0, 0.0, 0.1102], ["Ga", 0.1667, 0.3333, 0.1102], ["Ga", 0.3333, 0.6667, 0.1102], ["Ga", 0.3333, 0.1667, 0.1102], ["Ga", 0.5, 0.5, 0.1102], ["Ga", 0.6667, 0.8333, 0.1102], ["Ga", 0.5, 0.0, 0.1102], ["Ga", 0.6667, 0.3333, 0.1102], ["Ga", 0.8333, 0.6667, 0.1102], ["Ga", 0.8333, 0.1667, 0.1102], ["N", 0.1667, 0.6667, 0.1238], ["N", 0.3333, 1.0, 0.1238], ["N", 0.1667, 0.1667, 0.1238], ["N", 0.3333, 0.5, 0.1238], ["N", 0.5, 0.8333, 0.1238], ["N", 0.5, 0.3333, 0.1238], ["N", 0.6667, 0.6667, 0.1238], ["N", 0.8333, 1.0, 0.1238], ["N", 0.6667, 0.1667, 0.1238], ["N", 0.8333, 0.5, 0.1238], ["N", 0.0, 0.8333, 0.1238], ["N", 1.0, 0.3333, 0.1238], ["Ga", 0.1667, 0.6667, 0.1653], ["Ga", 0.3333, 1.0, 0.1653], ["Ga", 0.1667, 0.1667, 0.1653], ["Ga", 0.3333, 0.5, 0.1653], ["Ga", 0.5, 0.8333, 0.1653], ["Ga", 0.5, 0.3333, 0.1653], ["Ga", 0.6667, 0.6667, 0.1653], ["Ga", 0.8333, 1.0, 0.1653], ["Ga", 0.6667, 0.1667, 0.1653], ["Ga", 0.8333, 0.5, 0.1653], ["Ga", 0.0, 0.8333, 0.1653], ["Ga", 1.0, 0.3333, 0.1653], ["N", 0.0, 0.5, 0.1789], ["N", 0.1667, 0.8333, 0.1789], ["N", 0.0, 0.0, 0.1789], ["N", 0.1667, 0.3333, 0.1789], ["N", 0.3333, 0.6667, 0.1789], ["N", 0.3333, 0.1667, 0.1789], ["N", 0.5, 0.5, 0.1789], ["N", 0.6667, 0.8333, 0.1789], ["N", 0.5, 0.0, 0.1789], ["N", 0.6667, 0.3333, 0.1789], ["N", 0.8333, 0.6667, 0.1789], ["N", 0.8333, 0.1667, 0.1789], ["Ga", 0.0, 0.5, 0.2204], ["Ga", 0.1667, 0.8333, 0.2204], ["Ga", 0.0, 0.0, 0.2204], ["Ga", 0.1667, 0.3333, 0.2204], ["Ga", 0.3333, 0.6667, 0.2204], ["Ga", 0.3333, 0.1667, 0.2204], ["Ga", 0.5, 0.5, 0.2204], ["Ga", 0.6667, 0.8333, 0.2204], ["Ga", 0.5, 0.0, 0.2204], ["Ga", 0.6667, 0.3333, 0.2204], ["Ga", 0.8333, 0.6667, 0.2204], ["Ga", 0.8333, 0.1667, 0.2204], ["N", 0.1667, 0.6667, 0.234], ["N", 0.3333, 1.0, 0.234], ["N", 0.1667, 0.1667, 0.234], ["N", 0.3333, 0.5, 0.234], ["N", 0.5, 0.8333, 0.234], ["N", 0.5, 0.3333, 0.234], ["N", 0.6667, 0.6667, 0.234], ["N", 0.8333, 1.0, 0.234], ["N", 0.6667, 0.1667, 0.234], ["N", 0.8333, 0.5, 0.234], ["N", 0.0, 0.8333, 0.234], ["N", 1.0, 0.3333, 0.234], ["H", 0.3333, 1.0, 0.2556], ["H", 0.1667, 0.1667, 0.2556], ["H", 0.3333, 0.5, 0.2556], ["H", 0.5, 0.8333, 0.2556], ["H", 0.6667, 0.6667, 0.2556], ["H", 0.6667, 0.1667, 0.2556], ["H", 0.8333, 0.5, 0.2556], ["H", 0.0, 0.8333, 0.2556], ["H", 1.0, 0.3333, 0.2556], ["O", 0.7077, 0.1169, 0.7167], ["O", 0.9741, 0.7348, 0.8975], ["O", 0.1415, 0.9781, 0.6801], ["O", 0.1472, 0.8745, 0.9645], ["B", 0.8759, 0.0922, 0.9418], ["O", 0.3486, 0.2258, 0.6344], ["O", 0.1678, 0.7069, 0.9247], ["O", 0.8464, 0.5019, 0.9186], ["O", 0.1733, 0.8216, 0.7295], ["O", 0.7284, 0.4262, 0.783], ["O", 0.5732, 0.7319, 0.8237], ["Ti", 0.7094, 0.6876, 0.8324], ["Ti", 0.8434, 0.8585, 0.7708], ["O", 0.1091, 0.068, 0.8387], ["B", 0.415, 0.5792, 0.6474], ["O", 0.6401, 0.5271, 0.681], ["B", 0.5209, 0.9631, 0.9355], ["Ti", 0.5391, 0.384, 0.6571], ["O", 0.5156, 0.2773, 0.6881], ["B", 0.1763, 0.64, 0.9491], ["O", 0.227, 0.9093, 0.8659], ["B", 0.242, 0.2456, 0.6469], ["O", 0.4406, 0.4228, 0.7286], ["O", 0.4016, 0.1965, 0.855], ["B", 0.9011, 0.7941, 0.8854], ["O", 0.8755, 0.6799, 0.6345], ["O", 0.4903, 0.991, 0.9616], ["O", 0.8312, 0.9996, 0.7304], ["O", 0.7224, 0.9255, 0.7838], ["O", 0.0419, 0.6848, 0.781], ["O", 0.5062, 0.27, 0.8023], ["O", 0.175, 0.3178, 0.9592], ["O", 0.1582, 0.8463, 0.6328], ["O", 0.8058, 0.1206, 0.8128], ["O", 0.2167, 0.9829, 0.9205], ["O", 0.813, 0.9112, 0.8387], ["O", 0.6817, 0.8662, 0.6344], ["B", 0.1674, 0.3598, 0.9316], ["Ti", 0.3651, 0.3061, 0.9378], ["O", 0.4513, 0.9783, 0.9126], ["O", 0.0797, 0.4055, 0.9222], ["Ti", 0.9905, 0.8643, 0.6565], ["O", 0.343, 0.8615, 0.772], ["O", 0.8773, 0.5879, 0.8357], ["B", 0.592, 0.3249, 0.7798], ["O", 0.2832, 0.9661, 0.8062], ["O", 0.9318, 0.1358, 0.9158], ["O", 0.47, 0.9892, 0.6343], ["O", 0.6809, 0.3896, 0.6343], ["Ti", 0.6402, 0.9165, 0.8222], ["Ti", 0.6704, 0.3306, 0.9227], ["O", 0.2917, 0.6536, 0.9608], ["O", 0.6173, 0.9233, 0.9292], ["O", 0.2585, 0.1304, 0.7188], ["O", 0.8578, 0.6797, 0.9612], ["Ti", 0.3504, 0.2567, 0.746], ["Ti", 0.1688, 0.8473, 0.7675], ["B", 0.8793, 0.4811, 0.712], ["B", 0.2208, 0.9942, 0.9489], ["B", 0.0848, 0.0843, 0.7751], ["B", 0.4241, 0.6574, 0.6982], ["Ti", 0.874, 0.5206, 0.6513], ["O", 0.4849, 0.2802, 0.9175], ["O", 0.3107, 0.6541, 0.7107], ["O", 0.4692, 0.4424, 0.9616], ["B", 0.1828, 0.7925, 0.6563], ["O", 0.7738, 0.7499, 0.7394], ["O", 0.8646, 0.1776, 0.961], ["O", 0.7991, 0.1211, 0.6342], ["B", 0.6576, 0.0459, 0.6918], ["O", 0.3077, 0.8372, 0.6697], ["O", 0.5278, 0.0146, 0.6834], ["O", 0.5927, 0.5035, 0.8338], ["O", 0.7849, 0.6979, 0.871], ["O", 0.9766, 0.4765, 0.6312], ["B", 0.2105, 0.1086, 0.6911], ["B", 0.6815, 0.8756, 0.9474], ["B", 0.786, 0.0934, 0.7363], ["O", 0.961, 0.0725, 0.7835], ["O", 0.9363, 0.2017, 0.8634], ["Ti", 0.7458, 0.8359, 0.7087], ["O", 0.6754, 0.3273, 0.9604], ["Ti", 0.8516, 0.5394, 0.875], ["O", 0.853, 0.8225, 0.6817], ["O", 0.6013, 0.9289, 0.8633], ["O", 0.2898, 0.1283, 0.9615], ["O", 0.4064, 0.5686, 0.6761], ["Ti", 0.8966, 0.5373, 0.8001], ["O", 0.6087, 0.7681, 0.9651], ["O", 0.0155, 0.5376, 0.7205], ["O", 0.0685, 0.6925, 0.6716], ["O", 0.3554, 0.7622, 0.8798], ["O", 0.8067, 0.7305, 0.7975], ["O", 0.5301, 0.2793, 0.7526], ["Ti", 0.9664, 0.6642, 0.9363], ["O", 0.9488, 0.9317, 0.8876], ["Ti", 0.863, 0.2865, 0.8357], ["O", 0.8262, 0.9516, 0.9494], ["Ti", 0.9262, 0.2884, 0.8996], ["O", 0.0618, 0.9499, 0.7687], ["B", 0.7391, 0.994, 0.6468], ["O", 0.7463, 0.2283, 0.9099], ["O", 0.2091, 0.203, 0.7727], ["Ti", 0.2574, 0.0416, 0.8406], ["Ti", 0.2736, 0.8723, 0.9006], ["O", 0.2287, 0.223, 0.6758], ["O", 0.959, 0.4196, 0.8094], ["O", 0.927, 0.4201, 0.87], ["O", 0.5559, 0.7492, 0.7072], ["B", 0.4799, 0.8463, 0.8727], ["B", 0.3814, 0.9256, 0.7977], ["O", 0.1767, 0.3035, 0.6335], ["Ti", 0.5672, 0.3277, 0.8407], ["O", 0.3626, 0.6473, 0.6327], ["B", 0.4405, 0.95, 0.6611], ["O", 0.2598, 0.3488, 0.9137], ["O", 0.4803, 0.5092, 0.6346], ["O", 0.6938, 0.2625, 0.8376], ["O", 0.4926, 0.9444, 0.8127], ["O", 0.8124, 0.1555, 0.7621], ["O", 0.9939, 0.9844, 0.6321], ["O", 0.8487, 0.432, 0.6845], ["O", 0.6747, 0.41, 0.878], ["O", 0.7769, 0.48, 0.7278], ["B", 0.8276, 0.0815, 0.7851], ["O", 0.0422, 0.5734, 0.9622], ["Ti", 0.1692, 0.6899, 0.7072], ["Ti", 0.599, 0.4197, 0.7141], ["Ti", 0.9537, 0.0408, 0.8583], ["O", 0.7316, 0.9949, 0.6772]]}, "definitions": "The barrier for holes is the channel's valence edge less the insulator's, and that for electrons is the insulator's conduction edge less the channel's. By our own rule, the glass's valence edge passes over one filled level for every 20 anions, which in oxides usually puts it 0.2 to 0.7 eV under the highest, and with nitrogen can put it further. Its conduction edge passes over up to as many empty levels that are spread over fewer than ten atoms.", "run_times": ["r²SCAN and HSE06 on the channel's crystal (4 atoms): 11 s on 16 vCPUs (Intel Xeon).", "melt, quench and vibrations of the glass with PET-MAD, 6 runs (110 atoms): 1,914 to 2,860 s each on 4 vCPUs (AMD EPYC).", "r²SCAN relaxation of the glass in the DFT code, 6 runs (110 atoms): 242 to 987 s each on 16 vCPUs (AMD EPYC, Intel Xeon).", "levels of the glass in the DFT code, once with HSE06 and twice with dielectric-dependent PBE0, 6 runs (110 atoms): 272 to 730 s each on 16 vCPUs (AMD EPYC, Intel Xeon).", "melt and quench of the insulator on the channel with PET-MAD, 10 runs (298 atoms): 1,290 to 2,021 s each on 16 vCPUs (AMD EPYC).", "r²SCAN relaxation of the stack in the DFT code, 10 runs (388 atoms): 454 to 888 s each on 16 vCPUs (AMD EPYC)."]}